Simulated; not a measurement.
{"formula": "Tl2TeI6", "space_group": "P2_1/c", "property": "relaxed structure and ground state", "method": {"name": "AM05", "program": "VASP 6.6.1", "in_general": "The crystal is relaxed with density functional theory in VASP, a plane-wave PAW code, using AM05, a GGA functional, with spin. DFT starts from a learned potential's guess (PET-MAD or PET-OMat) where that lies near the starting structure, and from the starting structure too where the guess goes far. A few collinear magnetic orders are tried wherever a moment survives, and the relaxation keeps the starting symmetry unless such an order lowers it. All this is at 0 K, for perfectly ordered crystals, without zero-point energy, spin–orbit coupling, a Hubbard U or long-range dispersion forces. VASP gives the energies, forces and stresses, and our own optimiser moves the atoms and the cell, with the stress corrected for the finite cutoff.", "caveats": ["Spin–orbit coupling, which is left out, may narrow this gap. In our tests on 202 insulators with thallium, pooled over methods from PBE and r²SCAN to hybrids and G₀W₀, it took 0.15 eV off the gap in the median, and up to 1.0."]}, "structure": {"cell": {"a": 7.808, "b": 8.799, "c": 13.467, "beta": 124.55}, "sites": [["Tl", "4e", 0.282, 0.1079, 0.7541], ["Te", "2a", 0, 0, 0], ["I", "4e", 0.163, 0.0162, 0.2575], ["I", "4e", 0.2254, 0.7116, 0.0442], ["I", "4e", 0.3591, 0.1771, 0.0469]], "relaxed_in": "AM05", "starting_structure": "a measured one from the Crystallography Open Database", "before_relaxation": {"space_group": "P2_1/c", "cell": {"a": 7.765, "b": 8.174, "c": 13.756, "beta": 124.2}, "sites": [["Tl", "4e", 0.2902, 0.0815, 0.7551], ["Te", "2a", 0, 0, 0], ["I", "4e", 0.1817, 0.0024, 0.2526], ["I", "4e", 0.2366, 0.7084, 0.025], ["I", "4e", 0.3555, 0.1926, 0.0439]]}}, "values": {"volume_Å3_per_atom": 42.34, "density_g_per_cm3": 5.66, "formation_energy_eV_per_atom": -0.351, "band_gap_eV": 1.71, "least_direct_gap_eV": 1.8, "magnetic_order": "none"}, "measured": ["Measured at an unlisted temperature: a = 7.765 Å, b = 8.174 Å, c = 13.756 Å and β = 124.20° (Journal of Alloys and Compounds 367, 115, 2004; COD 1533514). The relaxed volume is 5.5% larger. In the measured cell, the relaxed fractional coordinates put the farthest atom 0.32 Å from its measured place."], "notes_on_the_results": {"notes": ["Relaxed Tl₂TeI₆: space group P2_1/c, 18 atoms in the primitive cell, 42.34 Å³ per atom, 5.66 g/cm³", "Neighbours: Tl has 8 I at 3.44 to 3.83 Å [1 more I at 4.56 Å]. Te has 6 I (2 at 2.94 and 4 at 2.95 Å) [TeI₆ octahedron]. I1 has 1 Te at 2.94 Å and 2 Tl at 3.44 and 3.56 Å. I2 has 1 Te at 2.95 Å and 3 Tl (1 at 3.58, 1 at 3.82 and 1 at 3.83 Å). I3 has 1 Te at 2.95 Å and 3 Tl (1 at 3.58 and 2 at 3.69 Å).", "DFT ends in this structure both from the starting structure and from a learned potential's guess.", "Formation energy: −0.351 eV per atom, from hcp Tl (space group P6_3/mmc), trigonal Te (space group P3_121) and solid I₂ (space group Cmce).", "Magnetism: no moments survive from a start with parallel spins.", "Band gap (AM05): 1.71 eV, indirect, from a point near k = (0.06, 0.21, −0.17) to the zone-boundary point k = (0.5, 0, 0). The least direct gap is 1.80 eV, at the zone-boundary point k = (0.5, 0, 0). Spin–orbit coupling, which is left out, may narrow this gap. In our tests on 202 insulators with thallium, pooled over methods from PBE and r²SCAN to hybrids and G₀W₀, it took 0.15 eV off the gap in the median, and up to 1.0. Here k is in the reciprocal axes of the conventional cell."]}, "run_times": {"this_calculation": ["VASP, AM05 single point, 2 runs (18 atoms, 8 k-points, spin-polarised, light settings): 66 s to 2.1 min each on 32 vCPUs.", "The learned potential PET-OMat, finite-difference Hessian to precondition DFT's relaxation, 5 runs (18 atoms): 7 to 11 s each on 4 vCPUs (AMD EPYC), summing to 45 s.", "VASP, AM05 relaxation, 5 runs (18 atoms): from 2.5 min (4 k-points, 3 steps) to 6.3 min (36 k-points, 3 steps) on 32 vCPUs (AMD EPYC), summing to 25 min.", "VASP, AM05 single point with band energies (18 atoms, 12 k-points, bands at 116 k-points): 4.8 min on 32 vCPUs (AMD EPYC).", "Together these used 18 vCPU-hours."]}}